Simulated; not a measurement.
{"formula": "NaLiTl2I4", "space_group": "P2/m", "property": "refractive index and optical absorption", "method": {"name": "r²SCAN+rVV10 by independent particles, moved to HSE06's gap, without excitons, local fields, phonons or spin–orbit coupling", "program": "dft", "known_error": "In our tests on 54 crystals with direct gaps over 1.2 eV, it missed the refractive index measured below the gap by 3% on average, while Abbe numbers were about a quarter too high, and absorption near the edge was often only half the measured."}, "notes": ["If p, d or f levels of Tl and I form a band edge, spin–orbit coupling mixes them, which can shrink the spread between polarisations.", "The onsets share the error of HSE06's gap. In our tests on ten halides of Tl or Pb, HSE06 without spin–orbit coupling missed the measured gap by 0.3 eV on average, either way.", "In our tests on five halides of Tl or Pb, HSE06's gap with the coupling was 0.4 to 1.0 eV narrower than the measured one.", "Coordinates of k are in the reciprocal axes of the conventional cell.", "The remaining notes are on the crystal's structure and ground state.", "Without spin–orbit coupling, the gap in r²SCAN+rVV10 of a halide of Tl or Pb is typically about 10% too narrow.", "With spin–orbit coupling a gap in r²SCAN+rVV10 is usually too narrow, so it needn't be nearer the real one than the gap without."], "caution": "Some of these results are doubtful; see the notes after them.", "structure": {"cell": {"a": 7.889, "b": 4.548, "c": 8.352, "beta": 108.23}, "sites": [["Na", "1a", 0, 0, 0], ["Li", "1e", 0.5, 0.5, 0], ["Tl", "1f", 0, 0.5, 0.5], ["Tl", "1g", 0.5, 0, 0.5], ["I", "2m", 0.2699, 0, 0.7874], ["I", "2n", 0.2474, 0.5, 0.2164]], "relaxed_in": "r²SCAN+rVV10", "starting_structure": "a calculated one from the Alexandria database"}, "values": {"refractive_index_at_long_wavelengths": 2.19, "electronic_permittivity": 4.8, "refractive_index_at_589_nm": 2.31, "refractive_index_at_589_nm_by_polarisation": {"along b": 2.26, "along a": 2.26, "perpendicular to the ab plane": 2.4}, "birefringence_at_long_wavelengths": 0.109, "birefringence_at_589_nm": 0.139, "abbe_number": 14, "onset_of_direct_absorption_at_1_per_μm_eV": 3.76, "onset_above_band_gap_eV": 0.97, "onset_of_direct_absorption_at_10_per_μm_eV": 4.05, "direct_absorption_at_589_nm_per_μm": 0, "efficiency_of_an_ideal_solar_cell_0.5_μm_thick_by_direct_absorption_percent": 0.7}, "ground_state": {"method": "r²SCAN+rVV10", "program": "dft", "energy_above_hull_meV_per_atom": 29, "magnetic_order": "none"}, "notes_on_the_results": {"notes": ["Every transition is moved up by 0.27 eV, which makes the least direct gap 3.42 eV, as in HSE06. The band gap in HSE06 is 2.79 eV, and without phonons nothing is absorbed between the two.", "The transition across r²SCAN+rVV10's least direct gap, at the zone-boundary point k = (0, 0, 0.5), is allowed: its Kane energy 2|p|²/m is 2.08 eV, as a mean over polarisations.", "Direct absorption that is under 1 per μm, but can still matter in a thick piece, begins at the least direct gap of 3.42 eV.", "Some polarisation reaches 1 per μm at 3.46 eV, and at 3.95 eV all of them do, a spread of 0.49 eV. The first polarisation lies perpendicular to the ab plane and the last at 6° from a, 84° apart.", "Up to 10 eV, the mean ε₂, smoothed by 0.1 eV, has peaks of 10 at 5.8 eV, 5.3 at 7.6 eV and 4.3 at 8.6 eV.", "Sunlight (AM1.5G) offers 3.2 mA/cm² above the band gap of 2.79 eV, of which a film 500 nm thick on a mirror, with no reflection at its front, absorbs 0.3 by direct transitions. With only the radiative loss of a perfect absorber with that gap, a film's efficiency would be 0.7%. With so indirect a gap a real film also absorbs with a phonon's help, as silicon does, and could be far more efficient.", "Spin–orbit coupling, which is left out, narrows the least direct gap by 0.36 eV, and may move the onsets by as much. A solar cell's efficiency could be far from this one."]}, "run_times": {"this_property": ["HSE06 single point with band energies (8 atoms, 45 k-points, bands at 5 k-points): 20 s on 16 vCPUs (Intel Xeon).", "r²SCAN+rVV10 single point with independent-particle optics (8 atoms, 54 k-points, 102 bands, k·p interpolation between the k-points): 83 s on 4 vCPUs (Intel Xeon).", "r²SCAN+rVV10 single point with independent-particle optics (8 atoms, 54 k-points, 1 k-point for the optics, 20 empty bands): 33 s on 4 vCPUs (Intel Xeon).", "Together these used 13 vCPU-minutes."]}}